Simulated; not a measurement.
{"fragment": "H", "formula": "H", "covered_by": "H*, 10 in the cell, or 9.1 a nm²", "face": "Ir(211)", "about": "Part of a network of reactions for the thermal atomic layer deposition of Ir on itself. The slab was cut from the crystal at rev-vdW-DF2's lattice (a = 3.859 Å), and is 8.5 Å thick, with its lowest 50% of atoms held. It has (111) terraces three atoms wide, between (100) steps. In rev-vdW-DF2's tests of this slab with Cl, CO and an adatom, a finer k-mesh than the energies' moved an energy of adsorption by up to 0.008 eV (0.4%), a wider cell (where the site was the same) by 0.009 eV (0.5%), and more held layers by 0.02 eV (1.2%), where the percentages are of those energies' mean size.", "method": "Plane-wave PAW DFT in our DFT code. rev-vdW-DF2 made the structures and vibrations, from starts that learned potentials proposed, and r²SCAN+rVV10, optB88-vdW and RPBE are single points on those structures. optB88-vdW is close kin to rev-vdW-DF2, so their agreement shows little. RPBE has no dispersion, so it binds large fragments too weakly, to the slab and to each other. A star marks what is adsorbed. Energies are electronic, with no zero-point energy unless they say so. PET-MAD ran with D3 dispersion. The slab is Ir72, with its lowest 36 atoms held, in a cell of 1.09 nm² by 22.5 Å, with a dipole correction. Its k-mesh is 2×2 shifted for structures and 3×3 shifted for energies, which are extrapolated from a Gaussian smearing of 0.2 eV. Each energy had a search for lower electronic states. rev-vdW-DF2's also tested for a magnet, and the other methods have spin only where it found one. In a bond or a structure the slab's atoms are marked (s) and the layer's (l), and z is from the slab's highest atom under the layer alone. Atoms count as bonded within 1.22 times the sum of their covalent radii plus 0.1 Å, and hollows of different stacking aren't told apart. Wavenumbers are with the slab held still, so by the reduced mass the stretch of a bond to one of its atoms is too low, by up to about half where that atom is much the lighter. The layer is held still too, so the stretch of a heavy atom's bond to one of its light atoms can be several times too low. The layer's copies are spectators, and whatever the equation names is added to them. Every structure has that same count, which stay whole on the slab but are arranged anew, and its energy is taken against the layer alone, as its own search arranged it, which needn't be the lowest way. What is added can squeeze the spectators into the rest of a small cell, which can cost more than on a wide face at this coverage. Only a metal atom that is added, bare or in a complex, may bond to spectators, and not if one of its ligands is their like. Any other bond to one counts as another species, and so as another step. Whether such a layer would form, or last at a process's temperature, isn't tested here.", "the_layer_alone_in_rev-vdW-DF2": {"copies_by_their_bonds": {"H to 2 Ir": 10}}, "known_errors": ["Against 9 binding energies of H, O and small molecules on Ru, Rh and Ir, derived from measurements, the mean absolute error was 0.33 eV (29% of the mean size) in rev-vdW-DF2, 0.49 (43%) in r²SCAN+rVV10, 0.33 (29%) in optB88-vdW and 0.29 (25%) in RPBE. In rev-vdW-DF2, all of them were too strong. RPBE's error is mostly that of NH₃ and two alkanes, which it binds too weakly or not at all. In rev-vdW-DF2, 7 differences between them of over 0.2 eV (0.61 on average) were 25% off, and 100% had the right sign. So rev-vdW-DF2 missed our pass mark (0.2 eV and 25%, with differences under 50% off and 85% right in sign). Trends between faces are barely tested. No measured case had a halogen, a precursor or a large ligand, or was on Mo or a compound.", "That check is of clean faces. Among spectators only two values were checked, water's binding among O on Ru and CO's barrier to burning among O on Rh (with 0.44 of a layer, against the measured 0.5), and the mean absolute error was 0.18 eV (20% of the mean size) in rev-vdW-DF2, 0.33 (37%) in r²SCAN+rVV10, 0.18 (21%) in optB88-vdW and 0.27 (30%) in RPBE. These are too few for a pass.", "A lower arrangement may exist. A fragment that is no step's reactant has seldom had such a start.", "Of 161 random states and tops on covered faces, a search twice as long from another seed found one lower by over 0.1 eV for 29 (18%), by 1.12 eV at most, and only a higher one for 25. It found one for 1 of the 2 that had none.", "In 14 random cases with no spin in the narrower cells, VASP's r²SCAN+rVV10 gave the saddles' heights over their two ends within 0.008 eV of this program's on average (1.0% of their mean size), and 0.04 eV at worst."], "search": "The learned potential PET-MAD relaxed 68 starts, and then 32 changes to the lowest. Some were set aside, as a spectator rose out of contact with the slab (2 starts). Another learned potential relaxed the lowest again. DFT relaxed 5 of the proposed structures.", "reaction": "0.5 H2(g) → H*", "its_energy_eV": {"covered": {"rev-vdW-DF2": -0.44, "r²SCAN+rVV10": -0.59, "optB88-vdW": -0.37, "RPBE": -0.28, "range": "0.31 eV, 74% of their mean size (0.22 eV without RPBE)", "signs": "agree"}, "clean": {"rev-vdW-DF2": -0.77, "r²SCAN+rVV10": -0.91, "optB88-vdW": -0.71, "RPBE": -0.65}}, "rise_from_the_clean_face_eV": {"rev-vdW-DF2": 0.33, "r²SCAN+rVV10": 0.33, "optB88-vdW": 0.34, "RPBE": 0.36, "range": "0.03 eV, 9% of their mean size (0.01 eV without RPBE)", "signs": "agree"}, "in_rev-vdW-DF2": {"bonded": "H to 2 Ir", "bonded_on_the_clean_face": "H to 2 Ir", "bonds_to_the_slab_Å": {"H1–Ir(s)": [1.8, 1.8]}, "bader_charge_e": -0.13, "work_function_eV": {"the_layer_alone": 5.6, "with_it": 5.57}, "wavenumbers_cm-1": "498 913 1390", "to_the_nearest_spectators_Å": ["H1–H(l) 2.30", "H1–H(l) 2.30", "H1–H(l) 2.73"], "structure_Å": "H1 0.00 0.00 1.15; Ir(s) -1.17 0.74 0.00; Ir(s) 0.95 -1.00 0.00; H(l) -0.01 2.11 0.24; H(l) 2.08 0.37 0.24; H(l) 2.11 -1.74 1.16"}, "run_times": ["a search for a fragment's layers with the learned potential PET-MAD (98 atoms): 2,523 s on 16 vCPUs (AMD EPYC).", "anneals by molecular dynamics, and relaxations with a learned potential, and not DFT (82 atoms): 110 s on one shared H100.", "relaxations with a learned potential, and not DFT, 2 runs (82 to 83 atoms): 1 s each on one shared H100.", "rev-vdW-DF2 relaxation of a slab in our DFT code, 9 runs (82 to 83 atoms): 57 to 126 s each on 16 vCPUs (AMD EPYC, Intel Xeon).", "rev-vdW-DF2 single point on a slab in our DFT code, with a search for lower electronic states, 3 runs (82 to 83 atoms): 62 to 333 s each on 16 vCPUs (AMD EPYC, Intel Xeon).", "a search for a fragment's poses with the learned potential PET-MAD (73 atoms): 38 s on 16 vCPUs (AMD EPYC).", "a search for a fragment's poses among spectators with the learned potential PET-MAD (83 atoms): 173 s on 16 vCPUs (AMD EPYC).", "r²SCAN+rVV10 single point on a slab in our DFT code, with a search for lower electronic states, 2 runs (82 to 83 atoms): 144 to 152 s each on 16 vCPUs (AMD EPYC).", "optB88-vdW single point on a slab in our DFT code, with a search for lower electronic states, 2 runs (82 to 83 atoms): 41 to 71 s each on 16 vCPUs (AMD EPYC, Intel Xeon).", "RPBE single point on a slab in our DFT code, with a search for lower electronic states, 2 runs (82 to 83 atoms): 49 to 71 s each on 16 vCPUs (AMD EPYC, Intel Xeon).", "rev-vdW-DF2 force constants of an adsorbate by finite differences in our DFT code (83 atoms): 80 s on 16 vCPUs (AMD EPYC)."]}